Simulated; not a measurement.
{"formula": "Zn3SeS2", "space_group": "Cc", "property": "point defect", "of": {"defect": "Ni on Zn's site", "site": ["Zn", "4a", 0.0183, 0.4102, 0.0132]}, "method": {"name": "HSE06 supercell at one k-point, with the atoms held where r²SCAN left them after a search in PBEsol, and corrected for its size", "program": "VASP 6.6.1, with our DFT code for the band gap and the permittivities, and pydefect 0.10.1 for the correction", "known_error": "Twelve levels of V to Ni in five semiconductors, none an oxide or halide, lay 0.2 eV too near the valence band on average and up to 0.75."}, "notes": ["Charges from +2 to −2 were calculated, in a supercell of 48 atoms whose images lie 10.3 Å apart. There, at one mean-value k-point, away from Γ, VASP relaxed 25 defect structures with PBEsol, and then, with r²SCAN, the best at each charge that the defect held. A relaxation stops, often at its first step in the second functional, once it is predicted to gain under 4 meV more in the first or 8 meV in the second, and that gain is counted. One that runs out of steps may have up to 50 meV left. The size correction (after Kumagai and Oba) uses a static permittivity of 8.9. Of three sites it is on the one that is lowest at a charge of 0, by 0.05 and 0.09 eV in PBEsol. Its other charges were started only there, and on another site its levels may differ.", "Where Ni has a partly filled d or f shell, its levels are less sure, since its structures and spins come from semilocal functionals, and a hybrid too can misplace such a shell.", "An electron that might trap itself beside it wasn't sought. Only the nearest neighbours are listed, so longer bonds may be left out.", "The remaining notes are on the crystal's structure and ground state.", "The gap in r²SCAN is typically 20 to 30% too narrow, by our tests."], "caution": "Some of these results are doubtful; see the notes after them.", "structure": {"cell": {"a": 6.712, "b": 11.63, "c": 6.71, "beta": 109.46}, "sites": [["Zn", "4a", 0, 0.0828, 0], ["Zn", "4a", 0.0152, 0.2437, 0.5009], ["Zn", "4a", 0.0183, 0.4102, 0.0132], ["Se", "4a", 0.386, 0.0848, 0.1288], ["S", "4a", 0.3857, 0.2524, 0.6301], ["S", "4a", 0.3865, 0.417, 0.1297]], "relaxed_in": "r²SCAN", "starting_structure": "a calculated one from the Alexandria database"}, "values": {"host_band_gap_eV": 2.98, "stable_charges": [0, -1], "transition_levels": [{"charges": "0/-1", "above_valence_band_eV": 2.11, "below_conduction_band_eV": 0.88}]}, "ground_state": {"method": "r²SCAN", "program": "our DFT code", "energy_above_hull_meV_per_atom": 6, "magnetic_order": "none"}, "notes_on_the_results": {"notes": ["VASP then ran HSE06 on three of the defect's structures and on the perfect cell, with the atoms held. Those are the states that were stable in r²SCAN or might become so, with any other spin that lay lowest in PBEsol but that neither of the two could hold, and the hybrid hasn't tested any other charge. The valence-band top is the perfect cell's highest level, moved by r²SCAN's step from its k-point to the true top, and the gap of 3.0 eV is HSE06's by our DFT code.", "As the Fermi level rises through the gap, the defect's charge goes from 0 to −1. (0/−1) lies 2.11 eV above the valence-band top and 0.88 eV below the conduction-band bottom. No positive state was found to be stable in the gap (though the crossing (+1/0) lies only 0.08 eV inside the valence band).", "Counting from the valence-band top, the study from r²SCAN's energies, in the same gap, has (+1/0) at 0.37 eV; (0/−1) at 2.11 eV.", "At a charge of 0, with two unpaired electrons and 86% of the atoms' spin on one Ni, it has 2 S at 2.28 Å and 2 Se at 2.40 to 2.43 Å, where Zn had 2 S at 2.33 Å and 2 Se at 2.44 Å. At a charge of −1, with one unpaired electron and 95% of the atoms' spin on one Ni, it has 2 S at 2.25 Å and 2 Se at 2.42 Å, where Zn had 2 S at 2.33 Å and 2 Se at 2.44 Å.", "HSE06 often makes so wide a gap too narrow, by a few tenths of an eV or, in the widest, by over 2 eV, so levels may lie further from one edge or both than is given, and one just inside the true gap may be missed."]}, "run_times": {"this_property": ["Our DFT code, r²SCAN single point (12 atoms, 36 k-points): 7 s on 4 vCPUs (Intel Xeon 6975P-C).", "Our DFT code, HSE06 single point with band energies (12 atoms, 36 k-points, bands at 1 k-point): 80 s on 16 vCPUs (AMD EPYC).", "Our DFT code, r²SCAN single point with band energies (12 atoms, 100 k-points, bands at 4 k-points): 27 s on 4 vCPUs (AMD EPYC).", "Our DFT code, r²SCAN DFPT Γ-point phonons, permittivity and Born charges with their ground state (12 atoms, 4×4×4 k-mesh, further k-points of its own for the field's response): 79 s on 16 vCPUs (AMD EPYC).", "pydefect, finite-size charge corrections, 24 runs: 2 to 3 s each on 4 vCPUs, summing to 49 s.", "Its runs, timed or not, include those on the perfect crystal, and the semilocal search for the defect's structures."]}}